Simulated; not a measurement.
{"formula": "Ta2Ru3In", "space_group": "P4/mmm", "property": "plasma frequency and Fermi velocity", "method": {"name": "r²SCAN", "program": "The DFT code and BoltzTraP2 26.3.1", "known_error": "In our tests on 28 metals, its plasma frequencies missed the measured ones by 13% in the median and were mostly too high, most of all in the magnets Fe and FeSn, at 1.7 and 2.6 times the measured."}, "notes": ["BoltzTraP2 interpolated the bands from 510 irreducible k-points. The sums over the Fermi surface are at 300 K, without spin–orbit coupling. The plasma frequency is Drude's, unscreened. All electrons are taken to have one mean free path λ, which isn't calculated. Correlations that make electrons heavier are left out.", "These are the figures of the magnetic order that is given, and can change much with that order.", "The remaining notes are on the crystal's structure and ground state.", "The magnetic orders were compared without spin–orbit coupling, which is strong on Ru, and can change which is lowest."], "caution": "The crystal's structure or ground state is in some doubt; see the notes after the results.", "structure": {"cell": {"a": 3.179, "c": 9.483}, "sites": [["Ta", "2g", 0, 0, 0.1655], ["Ru", "1c", 0.5, 0.5, 0], ["Ru", "2h", 0.5, 0.5, 0.3189], ["In", "1b", 0, 0, 0.5]], "relaxed_in": "r²SCAN", "starting_structure": "a calculated one from the Alexandria database"}, "values": {"plasma_frequency_eV": 3.27, "rms_fermi_velocity_1e5_m_per_s": 3.68, "resistivity_times_mean_free_path_1e-16_ohm_m2": 18.4, "lowest_plasma_frequency_eV": 0.99, "highest_plasma_frequency_eV": 3.94, "resistivity_times_mean_free_path_along_best_axis_1e-16_ohm_m2": 12.8, "resistivity_times_mean_free_path_along_worst_axis_1e-16_ohm_m2": 143, "spin_polarisation_of_current_percent": 15}, "ground_state": {"method": "r²SCAN", "program": "dft", "energy_above_hull_meV_per_atom": 33, "magnetic_order": "ferromagnetic", "kind_of_order_is_decided_in_this_method": false}, "notes_on_the_results": {"notes": ["The plasma frequency is 3.94 eV in the ab plane and 0.99 along c, with a root mean square of 3.27.", "The resistivity times λ is 12.8 × 10⁻¹⁶ Ω m² in the ab plane and 143 along c, with a harmonic mean of 18.4.", "The mean plasma frequency is 2.48 eV for the majority spin and 2.13 eV for the minority spin, which add in squares. In these sums the two spins have 0.31 and 0.18 states per eV and atom, with root-mean-square velocities of 3.51 and 3.96 × 10⁵ m/s. With one relaxation time, the current's spin polarisation is 15%, in favour of the majority spin.", "The remaining notes are on the crystal's structure and ground state.", "The magnetic order is undecided, since the lowest states are too close to rank with confidence. DFT often gives a metal weak moments that the real one lacks, so this one's may not be real."]}, "run_times": {"this_property": ["r²SCAN single point with band energies (6 atoms, 968 k-points, bands at 84 k-points, spin-polarised): 28 s on 4 vCPUs (AMD EPYC).", "r²SCAN single point with band energies, 4 runs (6 atoms, 968 k-points, spin-polarised): from 12 s (bands at 216 k-points) to 16 s (bands at 320 k-points) on 16 vCPUs (AMD EPYC), summing to 56 s.", "BoltzTraP2, band interpolation and Boltzmann transport, 3 runs (6 atoms, 13 bands): from 7 s (84 irreducible k-points) to 9 s (510 irreducible k-points) on 4 vCPUs (AMD EPYC), summing to 25 s.", "Together these used 18 vCPU-minutes."]}}